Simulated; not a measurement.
{"formula": "MnCo3Zn", "space_group": "Cmcm", "property": "electric field gradients and quadrupole couplings", "method": {"name": "r²SCAN", "program": "dft", "known_error": "In our tests on 74 crystals, none a known magnet or with a U, 83 quadrupole couplings lay typically 10% from the measured ones, but small ones can be far off, and in four salts with nearly degenerate d orbitals Fe's Mössbauer splittings were mostly 1.6 to 3 times too large."}, "notes": ["The gradients are for atoms at rest. Vzz is the tensor's principal value of largest size. A coupling is the size of eQVzz/h, for the isotope's tabulated quadrupole moment Q (Stone, IAEA, INDC(NDS)-0833, 2021). A site's number counts its element's sites in the structure's order.", "The gradients are those of the magnetic state, whose order, uneven filling of the orbitals or slight distortion can give a site a gradient or an asymmetry that the structure's symmetry forbids. Where it makes a site's atoms differ, the largest is given. An NQR line leaves out the hyperfine field of that order, which would split it.", "The remaining notes are on the crystal's structure and ground state.", "r²SCAN puts the magnetic metals Cr, Fe and Co too low in energy beside many of their compounds, so one that has been made can seem unstable, most of all where that element is among its competing phases.", "r²SCAN can give a metal moments that are too large, or that the real one lacks, and can choose the wrong order."], "caution": "Some of these results are doubtful; see the notes after them.", "structure": {"cell": {"a": 4.014, "b": 14.516, "c": 4.008}, "sites": [["Mn", "4c", 0, 0.1529, 0.25], ["Co", "4c", 0, 0.5422, 0.25], ["Co", "4c", 0, 0.7496, 0.25], ["Co", "4c", 0, 0.9572, 0.25], ["Zn", "4c", 0, 0.3501, 0.25]], "relaxed_in": "r²SCAN", "starting_structure": "a calculated one from the Alexandria database"}, "values": {"sites": {"Mn": {"Vzz_1e21_V_per_m2": -0.98, "asymmetry": 0.21, "isotope": "55Mn", "quadrupole_coupling_size_MHz": 7.79, "highest_NQR_line_MHz": 2.32}, "Co1": {"Vzz_1e21_V_per_m2": 1.14, "asymmetry": 0.45, "Vzz_axis": "along c", "isotope": "59Co", "quadrupole_coupling_size_MHz": 11.6, "highest_NQR_line_MHz": 2.44}, "Co2": {"Vzz_1e21_V_per_m2": 2.2, "asymmetry": 0.39, "Vzz_axis": "along b", "isotope": "59Co", "quadrupole_coupling_size_MHz": 22.4, "highest_NQR_line_MHz": 4.72}, "Co3": {"Vzz_1e21_V_per_m2": -2.24, "asymmetry": 0.04, "Vzz_axis": "along b", "isotope": "59Co", "quadrupole_coupling_size_MHz": 22.7, "highest_NQR_line_MHz": 4.87}, "Zn": {"Vzz_1e21_V_per_m2": -0.2, "asymmetry": 0.03, "isotope": "67Zn", "quadrupole_coupling_size_MHz": 0.598, "highest_NQR_line_MHz": 0.179}}}, "ground_state": {"method": "r²SCAN", "program": "dft", "energy_above_hull_meV_per_atom": 68, "magnetic_order": "ferromagnetic"}, "notes_on_the_results": {"notes": ["By Löwdin's projections, Co1's d orbitals hold 7.79 electrons, and dxy + dx²−y² − (dxz + dyz)/2 − dz² is +0.02, with z along the axis of Vzz; Co2's d orbitals hold 7.97 electrons, and dxy + dx²−y² − (dxz + dyz)/2 − dz² is +0.03, with z along the axis of Vzz; Co3's d orbitals hold 7.78 electrons, and dxy + dx²−y² − (dxz + dyz)/2 − dz² is −0.08, with z along the axis of Vzz. These counts move charge from anions to cations, so they compare only between sites with like neighbours, and to about 0.03 electron. A positive imbalance makes Vzz more positive, but uneven p orbitals, which aren't counted, often outweigh it.", "At Mn and Zn, a coarser mesh of k-points may change the gradient by up to a quarter, or by 0.04 × 10²¹ V/m² where it is small."]}, "run_times": {"this_property": ["r²SCAN single point with electric field gradients, 2 runs (10 atoms, spin-polarised): 88 s (1,728 k-points) and 2.1 min (3,200 k-points) on 16 vCPUs (AMD EPYC).", "r²SCAN single point (10 atoms, 792 k-points, spin-polarised): 56 s on 16 vCPUs (AMD EPYC).", "Together these used 73 vCPU-minutes."]}}